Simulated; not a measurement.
{"title": "an adsorbed AlBr taking Br from the terrace, and leaving as AlBr₂, on RuAl(110) with 4 Br on the cell's terrace", "sort": "a metal adatom's uptake of a ligand, and its desorption", "process": "chemical etching, by neutral molecules or atoms in a vacuum, with no ions, light or solvent", "equation": "*AlBr + *Br → AlBr₂(g)", "notation": "A star marks an atom or group that is bound to the metal, and (g) one molecule in the gas. The adatom is written with every ligand that touches it, whether or not that also touches the terrace.", "surface": "RuAl(110), with one Al adatom as *AlBr, and 4 further Br on the terrace in each cell (4.0 per nm²). A learned potential relaxed 240 arrangements, and DFT 3 of the lowest that have just those ligands on the adatom, a further Br near it and a whole terrace. The lowest that kept those ligands and the terrace in DFT is used, and another form may be lower.", "series": [{"series": "A metal's adatom takes a ligand from the terrace and desorbs (the element that it takes: Br; the atoms of that element that it already has: 1; its other ligands, which are O atoms: 0; the atoms of that element on the cell's terrace: 4)", "what_changes": "the metal and its face", "here": "Al on RuAl(110)"}, {"series": "A metal's adatom takes a ligand from the terrace and desorbs (the metal and its face: Al on RuAl(110); the atoms of that element that it already has: 1; its other ligands, which are O atoms: 0; the atoms of that element on the cell's terrace: 4)", "what_changes": "the element that it takes", "here": "Br"}, {"series": "A metal's adatom takes a ligand from the terrace and desorbs (the metal and its face: Al on RuAl(110); the element that it takes: Br; its other ligands, which are O atoms: 0; the atoms of that element on the cell's terrace: 4)", "what_changes": "the atoms of that element that it already has", "here": 1}, {"series": "A metal's adatom takes a ligand from the terrace and desorbs (the metal and its face: Al on RuAl(110); the element that it takes: Br; the atoms of that element that it already has: 1; its other ligands, which are O atoms: 0)", "what_changes": "the atoms of that element on the cell's terrace", "here": 4}], "method": {"slab": "The slab was cut from the bulk crystal, with 4 atomic layers. The lowest 2 are held at the bulk's places. For this record DFT relaxed all but the 32 held atoms of the slab's 70 (Al₃₃Ru₃₂Br₅), in a periodic cell of 11.91 by 10.31 Å at 125° (1.00 nm²) that is 22.5 Å high.", "dft": "Plane-wave PAW DFT, with a cutoff of 510 eV (around which the plane waves fade out), a 3×3 mesh of k-points centred on Γ, Gaussian smearing of 0.2 eV and a dipole correction. Each gas is one molecule in a box, at the same cutoff. Structures were converged on r²SCAN+rVV10's own forces, to 0.03 eV/Å unless a doubt says otherwise, by our optimiser, in which a learned potential only chooses the next point. Each energy is then a single point with a search for lower electronic states, magnetic ones included. The values in rev-vdW-DF2 and RPBE are such single points on r²SCAN+rVV10's structures, and not those methods' own minima or saddles. RPBE has no dispersion term, so can put a state that dispersion binds, as it does a large adsorbed molecule, far too high.", "search": "Paths were searched with the potential PET-MAD (PET-MAD-S 1.6, learned from r²SCAN without spin), with D3(BJ) added. From 8 choices of reacting atoms it relaxed 379 poses with the bonds half made, tried to climb from 13 of them to saddles, and drove the bonds from 40 other starts, and found 45 paths, repeats included. The choices were of these sorts: with Br pulled along the terrace; with Br pulled off the terrace. 2 of the lowest paths were then tried in DFT. The record gives the lowest, preferring those without side reactions. Each saddle has a negative curvature in DFT, and was followed down on both sides. A lower path, or another reaction altogether, may exist. Beside those counts, a second search from 52 new starts, with another learned potential, offered DFT no further path. A further search with the first potential set a terrace's Br down all around the group, and pulled it in from 5 places where it came to rest. DFT found no sound and clearly lower path from those.", "zero_point_terms": "They are harmonic, from the vibrations of 9 atoms at and around the reacting bonds, with all the others held.", "warnings": "The optimiser's points go through the program's interface for dynamics, which can warn of a trajectory's energy whenever the search jumps to an unrelated structure. A real change of electronic state at a given structure shows against its single point, and is then listed as a doubt."}, "known_errors": ["This sort of step hasn't been checked against measurements. In a related check of 14 measured bonds of H, O, Cl and I atoms to metals, r²SCAN+rVV10 overbound by a mean 12% (28% in the four with a halogen), where RPBE erred by 5%.", "In 25 such steps whose site and path were searched again, from other seeds and harder, the barrier moved by a mean 0.09 eV (16%). It fell by 0.1 to 0.2 eV in four, and rose by 0.1 to 0.5 eV in six. ", "Energies are electronic ones, extrapolated to no smearing, with no zero-point, thermal or entropy terms and no spin–orbit coupling. They hold for this slab and coverage, and the slab's size wasn't varied for this case.", "The adatom stands for one that a step edge, an ion or earlier etching has supplied, and the cost of making it isn't included. Real metals often etch through a thicker reacted layer, or as dimers and trimers, which weren't calculated."], "doubts": ["The leaving molecule has an open shell, for which semilocal DFT without spin–orbit coupling is less sure. That bears only on the energies to the gas.", "Some of these results are doubtful; see the notes after them."], "reacting_bonds": {"mechanism_searched": "The adatom binds one more Br, which may also stay bound to the terrace. The path ends at the adsorbed AlBr₂, if that has a minimum, and the desorption is then given only as an energy.", "bonds_to_form": ["Al65–Br69"], "bonds_free_to_break_or_stay": ["Ru50–Br69", "Ru56–Br69"]}, "outcome": "One saddle was found on the path. The step's largest rise is from the surface before the step to the products apart. Another ligand's bond also changes on the way, so the path isn't that of this uptake alone. At the path's end the new ligand is clear of the terrace.", "values": [{"quantity": "barrier, on a path with further reactions", "definition": "The energy of the saddle less that of the surface before the step.", "eV": {"r²SCAN+rVV10": 1.05, "rev-vdW-DF2": 0.91, "RPBE": 0.93}, "agreement": "The slab's 2 methods with dispersion span 0.14 eV, or 13% of r²SCAN+rVV10's value.", "zero_point_term_to_add_eV": {"r²SCAN+rVV10": -0.01}}, {"quantity": "reverse barrier, with further reactions", "definition": "The energy of the saddle less that of the path's end. It isn't that of the equation as written, since other bonds have changed too (in the path's end, Al65–Br66 parted).", "eV": {"r²SCAN+rVV10": 0.94, "rev-vdW-DF2": 0.89, "RPBE": 0.97}, "agreement": "The slab's 2 methods with dispersion span 0.05 eV, or 5% of r²SCAN+rVV10's value.", "zero_point_term_to_add_eV": {"r²SCAN+rVV10": -0.01}}, {"quantity": "largest rise", "definition": "Each method's own largest rise from one state to a later one, between the reactants and the products, among the states that it calculated. In r²SCAN+rVV10 it's from the surface before the step to the products apart.", "eV": {"r²SCAN+rVV10": 4.39, "rev-vdW-DF2": 3.94, "RPBE": 2.91}, "agreement": "The slab's 2 methods with dispersion span 0.45 eV, or 10% of r²SCAN+rVV10's value.", "zero_point_term_to_add_eV": {"r²SCAN+rVV10": -0.05}}, {"quantity": "reaction energy", "definition": "The energy of the products apart less that of the surface before the step. It's negative where the step releases energy. The surface after is the lowest of 6 relaxed forms.", "eV": {"r²SCAN+rVV10": 4.39, "rev-vdW-DF2": 3.94, "RPBE": 2.87}, "agreement": "The slab's 2 methods with dispersion agree on the sign, and span 0.45 eV, or 10% of r²SCAN+rVV10's value. RPBE, without dispersion, has the same sign as r²SCAN+rVV10.", "zero_point_term_to_add_eV": {"r²SCAN+rVV10": -0.05}}, {"quantity": "reaction energy before anything leaves, with further reactions", "definition": "The energy of the path's end less that of the surface before the step. The path's end may not be the adsorbed product's lowest form. It isn't that of the equation as written, since other bonds have changed too (in the path's end, Al65–Br66 parted).", "eV": {"r²SCAN+rVV10": 0.11, "rev-vdW-DF2": 0.01, "RPBE": -0.04}, "agreement": "The slab's 2 methods with dispersion agree on the sign, and span 0.10 eV, or 91% of r²SCAN+rVV10's value. RPBE, without dispersion, has the opposite sign to r²SCAN+rVV10.", "zero_point_term_to_add_eV": {"r²SCAN+rVV10": 0.0}}, {"quantity": "desorption energy of what leaves, with further reactions", "definition": "The energy of the products apart less that of the path's end. It includes the surface's relaxation afterwards, and no barrier to it was searched for. The path's end may not be the adsorbed product's lowest form. It isn't that of the equation as written, since other bonds have changed too (in the path's end, Al65–Br66 parted).", "eV": {"r²SCAN+rVV10": 4.28, "rev-vdW-DF2": 3.93, "RPBE": 2.91}, "agreement": "The slab's 2 methods with dispersion agree on the sign, and span 0.35 eV, or 8% of r²SCAN+rVV10's value. RPBE, without dispersion, has the same sign as r²SCAN+rVV10.", "zero_point_term_to_add_eV": {"r²SCAN+rVV10": -0.05}}, {"quantity": "reaction energy to the lowest adsorbed product found", "definition": "The energy of the lowest adsorbed product of a separate search, to which no path was calculated, less that of the surface before the step. In it the adatom is on 4 terrace atoms, and has Br at 2.27 Å (clear of the terrace) and Br at 2.41 Å (on 1 terrace atom).", "eV": {"r²SCAN+rVV10": 0.45, "rev-vdW-DF2": 0.33, "RPBE": 0.22}, "agreement": "The slab's 2 methods with dispersion agree on the sign, and span 0.12 eV, or 27% of r²SCAN+rVV10's value. RPBE, without dispersion, has the same sign as r²SCAN+rVV10."}, {"quantity": "desorption energy from the lowest adsorbed product found", "definition": "The energy of the products apart less that of this adsorbed product. No barrier to it was searched for.", "eV": {"r²SCAN+rVV10": 3.94, "rev-vdW-DF2": 3.61, "RPBE": 2.65}, "agreement": "The slab's 2 methods with dispersion agree on the sign, and span 0.33 eV, or 8% of r²SCAN+rVV10's value. RPBE, without dispersion, has the same sign as r²SCAN+rVV10."}], "notes": ["In the surface after the step the other adsorbed Br atoms are in the lowest arrangement that was relaxed for this record, so the energies to the gas include their rearranging.", "The first search's path had its top at +1.05 eV from the surface before the step in r²SCAN+rVV10, and a saddle at which none of the step's bonds was clearly changing. So the search was repeated from another seed. That gave a path whose saddles and end reach +1.05 eV, and whose reaction energy, with any further reactions, is +4.39 eV. It was less sound or not clearly better, so this record gives the first. The first's reaction energy is +4.39 eV.", "In rev-vdW-DF2 the atoms' moments differ much from r²SCAN+rVV10's in the surface before the step, the saddle, the path's end and the surface after the step.", "In RPBE the atoms' moments differ much from r²SCAN+rVV10's in the surface before the step, the saddle, the path's end and the surface after the step."], "states": {"about": "All of these are r²SCAN+rVV10's, unless a key names another method. An atom's number is its place in the cell, and a bonded neighbour is any atom within about 1.3 times the sum of the covalent radii, which at a saddle can be a mere contact. Energies count from the surface before the step, with any arriving gas far away. An imaginary wavenumber is from DFT's curvature along a direction that the optimiser's model gave, so its size is a lower limit. Atoms' moments are Hirshfeld's. Where a molecule has no bound empty level, its LUMO is a state of its box. A d band's centre is taken from 10 eV below the Fermi level to 5 eV above. The dipole is the whole cell's, and is positive where its positive end is on top.", "in_order": [{"state": "the surface before the step", "is": "a minimum", "energy_eV": 0.0, "lengths_Å": {"Al65–Br69": 3.7, "Ru50–Br69": 2.62, "Ru56–Br69": 2.62}, "bonded_neighbours_Å": {"Ru50": "Al63 2.51, Al58 2.55, Al48 2.58, Al61 2.58, Al42 2.64, Al64 2.67, Br69 2.62, Ru56 2.90, Ru34 3.00, Ru35 3.01, Ru52 3.04", "Ru56": "Al59 2.51, Al62 2.55, Al48 2.58, Al61 2.58, Al46 2.64, Al64 2.67, Br69 2.62, Ru50 2.90, Ru40 2.99, Ru33 3.01, Ru54 3.04", "Al65": "Br66 2.25, Ru49 2.42, Ru51 2.42, Al57 2.80, Al64 2.94", "Br69": "Ru56 2.62, Ru50 2.62, Al64 2.65"}, "bader_charges_e": {"Ru50": -1.63, "Ru56": -1.63, "Al65": 1.92, "Br69": -0.54}, "moments_muB": {"cell": -0.43, "Ru50": -0.46, "Ru56": -0.46, "Al65": 0.0, "Br69": -0.06}, "work_function_eV": 5.07, "d_band_centres_from_the_fermi_level_eV": {"Ru50": -1.34, "Ru56": -1.34}, "cell's_moment_by_method_muB": {"r²SCAN+rVV10": 0.4, "rev-vdW-DF2": 0.0, "RPBE": 0.0}, "dipole_e_Å": -0.14}, {"state": "the path's start", "is": "a minimum", "energy_eV": 0.0, "lengths_Å": {"Al65–Br69": 3.7, "Ru50–Br69": 2.61, "Ru56–Br69": 2.61}}, {"state": "the saddle", "is": "a saddle", "energy_eV": 1.05, "lengths_Å": {"Al65–Br69": 2.27, "Ru50–Br69": 5.34, "Ru56–Br69": 5.29}, "angles_deg": {"Ru50–Br69–Al65": 70, "Ru56–Br69–Al65": 72}, "imaginary_wavenumber_per_cm": 42, "bonded_neighbours_Å": {"Ru50": "Al58 2.53, Al61 2.54, Al63 2.55, Al48 2.55, Al42 2.59, Al64 2.60, Ru56 2.90, Ru34 2.95, Ru35 2.97, Ru52 3.04", "Ru56": "Al59 2.52, Al62 2.54, Al61 2.56, Al48 2.56, Al46 2.58, Al64 2.59, Ru50 2.90, Ru33 2.94, Ru40 2.97, Ru54 3.05", "Al65": "Br69 2.27, Br66 2.46, Ru51 2.49, Ru49 2.50, Al57 2.86, Al64 3.04", "Br69": "Al65 2.27"}, "bader_charges_e": {"Ru50": -1.84, "Ru56": -1.87, "Al65": 2.06, "Br69": -0.79}, "moments_muB": {"cell": 0.59, "Ru50": -0.34, "Ru56": -0.3, "Al65": 0.0, "Br69": 0.0}, "work_function_eV": 5.28, "dipole_e_Å": -0.25, "other_bonds_since_the_reactants": "Al64–Br69 parted"}, {"state": "the path's end", "is": "a minimum", "energy_eV": 0.11, "lengths_Å": {"Al65–Br69": 2.25, "Ru50–Br69": 6.26, "Ru56–Br69": 6.21}, "bonded_neighbours_Å": {"Ru50": "Al63 2.54, Al58 2.55, Al48 2.55, Al61 2.56, Al64 2.58, Al42 2.59, Ru56 2.93, Ru34 2.97, Ru35 2.97, Ru52 3.06", "Ru56": "Br66 2.51, Al59 2.57, Al62 2.57, Al61 2.57, Al46 2.59, Al64 2.60, Al48 2.63, Ru50 2.93, Ru54 2.99, Ru33 3.00, Ru40 3.01", "Al65": "Br69 2.25, Ru51 2.41, Ru49 2.42, Al57 2.85, Al64 2.94", "Br69": "Al65 2.25"}, "bader_charges_e": {"Ru50": -1.86, "Ru56": -1.68, "Al65": 1.91, "Br69": -0.79}, "moments_muB": {"cell": 0.74, "Ru50": -0.38, "Ru56": -0.23, "Al65": 0.0, "Br69": 0.0}, "work_function_eV": 5.07, "dipole_e_Å": -0.13, "other_bonds_since_the_reactants": "Ru54–Br66, Ru56–Br66 and Al59–Br66 formed, and Al58–Br67, Al64–Br69 and Al65–Br66 parted"}, {"state": "the surface after the step", "is": "a minimum", "bonded_neighbours_Å": {"Ru50": "Al48 2.55, Al63 2.55, Al58 2.55, Al61 2.57, Al64 2.57, Al42 2.60, Ru56 2.92, Ru34 2.96, Ru35 2.96, Ru52 3.08", "Ru56": "Br68 2.54, Al64 2.58, Al61 2.58, Al62 2.59, Al59 2.59, Al46 2.62, Al48 2.66, Ru50 2.92, Ru54 3.00, Ru33 3.04, Ru40 3.04"}, "bader_charges_e": {"Ru50": -1.88, "Ru56": -1.62}, "moments_muB": {"cell": -0.09, "Ru50": -0.21, "Ru56": -0.19}, "work_function_eV": 4.91, "cell's_moment_by_method_muB": {"r²SCAN+rVV10": 0.1, "rev-vdW-DF2": 0.0, "RPBE": 0.0}, "dipole_e_Å": -0.04}, {"state": "the leaving gas", "is": "a molecule of AlBr₂", "lengths_Å": {"Al65–Br69": 2.26}, "bonded_neighbours_Å": {"Al65": "Br66 2.26, Br69 2.26", "Br69": "Al65 2.26"}, "bader_charges_e": {"Al65": 1.56, "Br69": -0.78}, "moments_muB": {"molecule": 1.0, "Al65": 0.75, "Br66": 0.13, "Br69": 0.13}, "homo_lumo_gap_eV": {"r²SCAN+rVV10": 2.19}}]}, "structures": {"about": "Positions in Å of the reacting groups and the atoms that hold them, with the vacuum along +z. The minima and saddles are r²SCAN+rVV10's. The slab is periodic in its plane, so two bonded atoms may be printed a cell apart.", "the path's start": "Ru49 2.88 4.26 12.45; Ru50 5.91 -0.03 12.34; Ru51 6.05 4.26 12.45; Ru54 5.93 8.39 12.35; Ru56 8.97 8.39 12.34; Al57 4.46 6.26 12.21; Al59 7.45 6.39 12.24; Al64 4.46 2.22 12.26; Al65 4.47 4.36 14.27; Br66 4.47 4.48 16.51; Br69 4.46 0.66 14.41", "the saddle": "Ru49 2.92 4.24 12.48; Ru50 5.91 -0.01 12.27; Ru51 6.05 4.19 12.38; Ru54 5.92 8.40 12.43; Ru56 8.96 8.43 12.27; Al57 4.43 6.25 12.21; Al59 7.47 6.39 12.21; Al64 4.46 2.15 12.28; Al65 4.55 4.36 14.36; Br66 5.76 6.41 15.01; Br69 4.39 3.16 16.29", "the path's end": "Ru49 2.89 4.23 12.46; Ru50 5.91 0.00 12.28; Ru51 6.06 4.20 12.48; Ru54 5.96 8.39 12.59; Ru56 8.93 8.42 12.34; Al57 4.47 6.25 12.23; Al59 7.45 6.33 12.19; Al64 4.46 2.13 12.28; Al65 4.46 4.27 14.29; Br66 7.68 8.12 14.48; Br69 4.42 4.34 16.53"}, "notes_on_the_results": {"doubts": ["In r²SCAN+rVV10 this slab is slightly lower with weak magnetic moments, which may be an artefact of the functional.", "By the path's end, Al65–Br66 parted too. The equation doesn't show that, and the energies include it.", "At the saddle none of the step's own bonds is clearly forming or breaking: each is either well beyond a bond's length or little changed by the unstable mode, in which Br66 moves most. So it's either a very loose saddle or that of another motion on the way, such as a group's turning. Values that rest on it are this path's, and a better path may lie lower."]}, "run_times": ["search for an adatom's site with the learned potential PET-MAD and D3(BJ), 2 runs (70 atoms): 269 to 332 s each on 16 vCPUs (Intel Xeon).", "r²SCAN+rVV10 relaxation, with the learned potential PET-MAD choosing the steps, 17 runs (67 to 70 atoms): 116 to 1,912 s each on 16 vCPUs (AMD EPYC, AMD EPYC 9755, Intel Xeon).", "r²SCAN+rVV10 single point, with a search for lower electronic states, 23 runs (67 to 70 atoms): 355 to 3,801 s each on 16 vCPUs (AMD EPYC, AMD EPYC 9755, Intel Xeon).", "r²SCAN+rVV10 relaxations of a molecule in the DFT code, from several shapes and spins (3 atoms): 226 s on 8 vCPUs (AMD EPYC).", "starts for a second search with the learned potential PET-MAD and D3(BJ), 3 runs (70 atoms): 101 to 119 s each on 8 vCPUs (AMD EPYC).", "searches for saddles and their ends with a learned potential, and not DFT, 3 runs (70 atoms): 13 to 26 s each on one shared H100.", "search for the step's paths with the learned potential PET-MAD and D3(BJ), 3 runs (70 atoms): 489 to 682 s each on 16 vCPUs (AMD EPYC, Intel Xeon).", "r²SCAN+rVV10 search for saddles and their ends in the DFT code, with the learned potential PET-MAD choosing the steps, 3 runs (70 atoms): 2,045 to 3,451 s each on 16 vCPUs (AMD EPYC, Intel Xeon).", "relaxations with the learned potential PET-MAD and D3(BJ) (67 atoms): 742 s on 8 vCPUs (AMD EPYC).", "r²SCAN+rVV10 relaxation of a molecule in the DFT code, with the learned potential PET-MAD choosing the steps, 3 runs (3 atoms): 42 to 207 s each on 8 vCPUs (AMD EPYC, Intel Xeon).", "r²SCAN+rVV10 single point of a molecule in the DFT code, with a search for lower electronic states, 3 runs (3 atoms): 31 to 72 s each on 8 vCPUs (AMD EPYC, Intel Xeon).", "rev-vdW-DF2 single point of a molecule in the DFT code, with a search for lower electronic states, 2 runs (3 atoms): 18 to 24 s each on 8 vCPUs (AMD EPYC, Intel Xeon).", "RPBE single point of a molecule in the DFT code, with a search for lower electronic states, 2 runs (3 atoms): 13 to 23 s each on 8 vCPUs (Intel Xeon).", "rev-vdW-DF2 single point, with a search for lower electronic states, 2 runs (70 atoms): 263 to 305 s each on 16 vCPUs (AMD EPYC, Intel Xeon 6975P-C).", "RPBE single point, with a search for lower electronic states, 2 runs (70 atoms): 181 to 247 s each on 16 vCPUs (AMD EPYC, Intel Xeon).", "rev-vdW-DF2 single points on 3 structures in the DFT code, with a search for lower electronic states, 2 runs (70 atoms): 507 to 529 s each on 16 vCPUs (AMD EPYC).", "RPBE single points on 3 structures in the DFT code, with a search for lower electronic states, 2 runs (70 atoms): 388 to 753 s each on 16 vCPUs (AMD EPYC, Intel Xeon).", "r²SCAN+rVV10 force constants by finite differences in the DFT code, 6 runs (67 to 70 atoms): 1,650 to 4,343 s each on 16 vCPUs (AMD EPYC, Intel Xeon).", "r²SCAN+rVV10 force constants by finite differences in the DFT code, 2 runs (3 atoms): 112 to 177 s each on 8 vCPUs (Intel Xeon).", "search for paths from an adatom's other sides with the learned potential PET-MAD and D3(BJ) (70 atoms): 230 s on 16 vCPUs (Intel Xeon)."]}